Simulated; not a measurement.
{"series": "the step X–H + H′₂ → X–H′ + HH′ (X is the site's own atom), at the dangling bonds in a stack of Al₂SiO₅ on GaN(0001)", "what_changes": "the site", "about": "These values are gathered from the members' own records, and the series may have further members that aren't given here. A pair of members is compared in the methods that have both. The methods disagree on it if two put it in opposite orders, each by more than any stated margin, and it's otherwise too close to tell if one is within that margin. Signs are counted likewise. A percentage is null where the mean size is within the margin. Agreement between methods doesn't show that they're right.", "quantities": [{"quantity": "the barrier from the start, in eV", "methods_and_checks": ["Plane-wave PAW DFT, with waves that fade out about a cutoff of 510 eV and end at 561, the one k-point (¼, ¼, ¼) and 0.01 eV of Gaussian smearing. A learned potential proposed each route, and r²SCAN and HSE06 each relaxed its ends and its elastic band, unless a member's note says otherwise. The other hybrids are single points on HSE06's path, and the other functionals on r²SCAN's. Each member has its own lowest route, so the partner atoms can differ, as well as what the series changes. A route has a start and an end. Each is this route's own local minimum, with the reactants or the products side by side, and their lowest form can lie well under it. Against 10 measured activation energies of H₂'s reaction with dangling bonds and of the H's loss, with zero-point terms, HSE06 was 0.35 eV off on average (16% of their size). That missed our marks, but beat predicting no change between like cases. The others' mean misses were: HISS 0.36 eV (17%), r²SCAN 0.39 eV (18%). At the Si and Ge of a channel, its barriers counted from H₂ in the gas were on average 0.33 eV too low (21%), and its energies to free an H atom 0.48 eV too high (18%). Some of the measured barriers count from H₂ dissolved in the oxide, which could move that first error by 0.1 eV (6%) either way. Those are all in Si, SiGe, SiC or SiO₂, and no other material's, passivant's or step's energy was checked."], "members": [{"member": "a dangling bond on Ga, backed by three N, at H165, 0.9 Å into the GaN from interface 1, the Ga face, (0001), of GaN under Al₂SiO₅", "HSE06": 0.94, "HISS": 1.06, "r²SCAN": 0.94, "r²SCAN+rVV10": 0.93, "RPBE": 0.93}, {"member": "a dangling bond on N, backed by three Ga, at H166, 1.0 Å into the GaN from interface 2, the N face, (000-1), of GaN under Al₂SiO₅", "HSE06": 2.18, "HISS": 2.38, "r²SCAN": 2.15, "r²SCAN+rVV10": 2.14, "RPBE": 2.09}, {"member": "a dangling bond on N, backed by three Ga, at H167, 1.1 Å into the GaN from interface 2, the N face, (000-1), of GaN under Al₂SiO₅", "HSE06": 1.57, "HISS": 1.66, "r²SCAN": 1.53, "r²SCAN+rVV10": 1.52, "RPBE": 1.51}], "agreement": {"margin": 0.05, "all methods": {"on_each_member's_sign": {"agree": 3, "disagree": 0}, "on_each_pair's_order": {"agree": 3, "disagree": 0}}, "HISS against HSE06": {"on_each_member's_sign": {"agree": 3, "disagree": 0}, "on_each_pair's_order": {"agree": 3, "disagree": 0}, "mean_difference": 0.137, "mean_absolute_difference_as_percent_of_the_mean_size": 8.7, "mean_absolute_difference_in_changes_between_members_as_percent_of_their_mean_size": 8.9}, "r²SCAN against HSE06": {"on_each_member's_sign": {"agree": 3, "disagree": 0}, "on_each_pair's_order": {"agree": 3, "disagree": 0}, "mean_difference": -0.0233, "mean_absolute_difference_as_percent_of_the_mean_size": 1.5, "mean_absolute_difference_in_changes_between_members_as_percent_of_their_mean_size": 3.2}, "r²SCAN+rVV10 against HSE06": {"on_each_member's_sign": {"agree": 3, "disagree": 0}, "on_each_pair's_order": {"agree": 3, "disagree": 0}, "mean_difference": -0.0333, "mean_absolute_difference_as_percent_of_the_mean_size": 2.1, "mean_absolute_difference_in_changes_between_members_as_percent_of_their_mean_size": 3.2}, "RPBE against HSE06": {"on_each_member's_sign": {"agree": 3, "disagree": 0}, "on_each_pair's_order": {"agree": 3, "disagree": 0}, "mean_difference": -0.0533, "mean_absolute_difference_as_percent_of_the_mean_size": 3.4, "mean_absolute_difference_in_changes_between_members_as_percent_of_their_mean_size": 6.5}}}, {"quantity": "the reverse barrier, in eV", "methods_and_checks": ["Plane-wave PAW DFT, with waves that fade out about a cutoff of 510 eV and end at 561, the one k-point (¼, ¼, ¼) and 0.01 eV of Gaussian smearing. A learned potential proposed each route, and r²SCAN and HSE06 each relaxed its ends and its elastic band, unless a member's note says otherwise. The other hybrids are single points on HSE06's path, and the other functionals on r²SCAN's. Each member has its own lowest route, so the partner atoms can differ, as well as what the series changes. A route has a start and an end. Each is this route's own local minimum, with the reactants or the products side by side, and their lowest form can lie well under it. Against 10 measured activation energies of H₂'s reaction with dangling bonds and of the H's loss, with zero-point terms, HSE06 was 0.35 eV off on average (16% of their size). That missed our marks, but beat predicting no change between like cases. The others' mean misses were: HISS 0.36 eV (17%), r²SCAN 0.39 eV (18%). At the Si and Ge of a channel, its barriers counted from H₂ in the gas were on average 0.33 eV too low (21%), and its energies to free an H atom 0.48 eV too high (18%). Some of the measured barriers count from H₂ dissolved in the oxide, which could move that first error by 0.1 eV (6%) either way. Those are all in Si, SiGe, SiC or SiO₂, and no other material's, passivant's or step's energy was checked."], "members": [{"member": "a dangling bond on Ga, backed by three N, at H165, 0.9 Å into the GaN from interface 1, the Ga face, (0001), of GaN under Al₂SiO₅", "HSE06": 0.68, "HISS": 0.8, "r²SCAN": 0.66, "r²SCAN+rVV10": 0.66, "RPBE": 0.64}, {"member": "a dangling bond on N, backed by three Ga, at H166, 1.0 Å into the GaN from interface 2, the N face, (000-1), of GaN under Al₂SiO₅", "HSE06": 2.18, "HISS": 2.38, "r²SCAN": 2.15, "r²SCAN+rVV10": 2.14, "RPBE": 2.09}, {"member": "a dangling bond on N, backed by three Ga, at H167, 1.1 Å into the GaN from interface 2, the N face, (000-1), of GaN under Al₂SiO₅", "HSE06": 1.57, "HISS": 1.66, "r²SCAN": 1.53, "r²SCAN+rVV10": 1.52, "RPBE": 1.51}], "agreement": {"margin": 0.05, "all methods": {"on_each_member's_sign": {"agree": 3, "disagree": 0}, "on_each_pair's_order": {"agree": 3, "disagree": 0}}, "HISS against HSE06": {"on_each_member's_sign": {"agree": 3, "disagree": 0}, "on_each_pair's_order": {"agree": 3, "disagree": 0}, "mean_difference": 0.137, "mean_absolute_difference_as_percent_of_the_mean_size": 9.3, "mean_absolute_difference_in_changes_between_members_as_percent_of_their_mean_size": 7.3}, "r²SCAN against HSE06": {"on_each_member's_sign": {"agree": 3, "disagree": 0}, "on_each_pair's_order": {"agree": 3, "disagree": 0}, "mean_difference": -0.03, "mean_absolute_difference_as_percent_of_the_mean_size": 2.0, "mean_absolute_difference_in_changes_between_members_as_percent_of_their_mean_size": 1.3}, "r²SCAN+rVV10 against HSE06": {"on_each_member's_sign": {"agree": 3, "disagree": 0}, "on_each_pair's_order": {"agree": 3, "disagree": 0}, "mean_difference": -0.0367, "mean_absolute_difference_as_percent_of_the_mean_size": 2.5, "mean_absolute_difference_in_changes_between_members_as_percent_of_their_mean_size": 2.0}, "RPBE against HSE06": {"on_each_member's_sign": {"agree": 3, "disagree": 0}, "on_each_pair's_order": {"agree": 3, "disagree": 0}, "mean_difference": -0.0633, "mean_absolute_difference_as_percent_of_the_mean_size": 4.3, "mean_absolute_difference_in_changes_between_members_as_percent_of_their_mean_size": 3.3}}}, {"quantity": "the reaction energy, in eV", "methods_and_checks": ["Plane-wave PAW DFT, with waves that fade out about a cutoff of 510 eV and end at 561, the one k-point (¼, ¼, ¼) and 0.01 eV of Gaussian smearing. A learned potential proposed each route, and r²SCAN and HSE06 each relaxed its ends and its elastic band, unless a member's note says otherwise. The other hybrids are single points on HSE06's path, and the other functionals on r²SCAN's. Each member has its own lowest route, so the partner atoms can differ, as well as what the series changes. A route has a start and an end. Each is this route's own local minimum, with the reactants or the products side by side, and their lowest form can lie well under it. Against 10 measured activation energies of H₂'s reaction with dangling bonds and of the H's loss, with zero-point terms, HSE06 was 0.35 eV off on average (16% of their size). That missed our marks, but beat predicting no change between like cases. The others' mean misses were: HISS 0.36 eV (17%), r²SCAN 0.39 eV (18%). At the Si and Ge of a channel, its barriers counted from H₂ in the gas were on average 0.33 eV too low (21%), and its energies to free an H atom 0.48 eV too high (18%). Some of the measured barriers count from H₂ dissolved in the oxide, which could move that first error by 0.1 eV (6%) either way. Those are all in Si, SiGe, SiC or SiO₂, and no other material's, passivant's or step's energy was checked."], "members": [{"member": "a dangling bond on Ga, backed by three N, at H165, 0.9 Å into the GaN from interface 1, the Ga face, (0001), of GaN under Al₂SiO₅", "HSE06": 0.26, "HISS": 0.26, "r²SCAN": 0.27, "r²SCAN+rVV10": 0.27, "RPBE": 0.29}, {"member": "a dangling bond on N, backed by three Ga, at H166, 1.0 Å into the GaN from interface 2, the N face, (000-1), of GaN under Al₂SiO₅", "HSE06": 0.0, "HISS": 0.0, "r²SCAN": 0.0, "r²SCAN+rVV10": 0.0, "RPBE": 0.0}, {"member": "a dangling bond on N, backed by three Ga, at H167, 1.1 Å into the GaN from interface 2, the N face, (000-1), of GaN under Al₂SiO₅", "HSE06": 0.0, "HISS": 0.0, "r²SCAN": 0.0, "r²SCAN+rVV10": 0.0, "RPBE": 0.0}], "agreement": {"margin": 0.05, "all methods": {"on_each_member's_sign": {"agree": 1, "disagree": 0, "too_close_to_tell": 2}, "on_each_pair's_order": {"agree": 2, "disagree": 0, "too_close_to_tell": 1}}, "HISS against HSE06": {"on_each_member's_sign": {"agree": 1, "disagree": 0, "too_close_to_tell": 2}, "on_each_pair's_order": {"agree": 2, "disagree": 0, "too_close_to_tell": 1}, "mean_difference": 0.0, "mean_absolute_difference_as_percent_of_the_mean_size": 0.0, "mean_absolute_difference_in_changes_between_members_as_percent_of_their_mean_size": 0.0}, "r²SCAN against HSE06": {"on_each_member's_sign": {"agree": 1, "disagree": 0, "too_close_to_tell": 2}, "on_each_pair's_order": {"agree": 2, "disagree": 0, "too_close_to_tell": 1}, "mean_difference": 0.00333, "mean_absolute_difference_as_percent_of_the_mean_size": 3.8, "mean_absolute_difference_in_changes_between_members_as_percent_of_their_mean_size": 3.8}, "r²SCAN+rVV10 against HSE06": {"on_each_member's_sign": {"agree": 1, "disagree": 0, "too_close_to_tell": 2}, "on_each_pair's_order": {"agree": 2, "disagree": 0, "too_close_to_tell": 1}, "mean_difference": 0.00333, "mean_absolute_difference_as_percent_of_the_mean_size": 3.8, "mean_absolute_difference_in_changes_between_members_as_percent_of_their_mean_size": 3.8}, "RPBE against HSE06": {"on_each_member's_sign": {"agree": 1, "disagree": 0, "too_close_to_tell": 2}, "on_each_pair's_order": {"agree": 2, "disagree": 0, "too_close_to_tell": 1}, "mean_difference": 0.01, "mean_absolute_difference_as_percent_of_the_mean_size": 11.5, "mean_absolute_difference_in_changes_between_members_as_percent_of_their_mean_size": 11.5}}}, {"quantity": "the top's height over the separated reactants, with the site neutral, any molecule in the gas and any carrier at the band edge of GaN, in eV", "methods_and_checks": ["Plane-wave PAW DFT, with waves that fade out about a cutoff of 510 eV and end at 561, the one k-point (¼, ¼, ¼) and 0.01 eV of Gaussian smearing. A learned potential proposed each route, and r²SCAN and HSE06 each relaxed its ends and its elastic band, unless a member's note says otherwise. The other hybrids are single points on HSE06's path, and the other functionals on r²SCAN's. Each member has its own lowest route, so the partner atoms can differ, as well as what the series changes. A route has a start and an end. Each is this route's own local minimum, with the reactants or the products side by side, and their lowest form can lie well under it. Against 10 measured activation energies of H₂'s reaction with dangling bonds and of the H's loss, with zero-point terms, HSE06 was 0.35 eV off on average (16% of their size). That missed our marks, but beat predicting no change between like cases. The others' mean misses were: HISS 0.36 eV (17%), r²SCAN 0.39 eV (18%). At the Si and Ge of a channel, its barriers counted from H₂ in the gas were on average 0.33 eV too low (21%), and its energies to free an H atom 0.48 eV too high (18%). Some of the measured barriers count from H₂ dissolved in the oxide, which could move that first error by 0.1 eV (6%) either way. Those are all in Si, SiGe, SiC or SiO₂, and no other material's, passivant's or step's energy was checked."], "members": [{"member": "a dangling bond on Ga, backed by three N, at H165, 0.9 Å into the GaN from interface 1, the Ga face, (0001), of GaN under Al₂SiO₅", "HSE06": 1.98, "HISS": 2.09, "r²SCAN": 1.91, "r²SCAN+rVV10": 1.79, "RPBE": 2.26}, {"member": "a dangling bond on N, backed by three Ga, at H166, 1.0 Å into the GaN from interface 2, the N face, (000-1), of GaN under Al₂SiO₅", "HSE06": 2.39, "HISS": 2.52, "r²SCAN": 2.29, "r²SCAN+rVV10": 2.17, "RPBE": 2.6}, {"member": "a dangling bond on N, backed by three Ga, at H167, 1.1 Å into the GaN from interface 2, the N face, (000-1), of GaN under Al₂SiO₅", "HSE06": 2.75, "HISS": 2.75, "r²SCAN": 2.7, "r²SCAN+rVV10": 2.59, "RPBE": 3.2}], "agreement": {"margin": 0.05, "all methods": {"on_each_member's_sign": {"agree": 3, "disagree": 0}, "on_each_pair's_order": {"agree": 3, "disagree": 0}}, "HISS against HSE06": {"on_each_member's_sign": {"agree": 3, "disagree": 0}, "on_each_pair's_order": {"agree": 3, "disagree": 0}, "mean_difference": 0.08, "mean_absolute_difference_as_percent_of_the_mean_size": 3.4, "mean_absolute_difference_in_changes_between_members_as_percent_of_their_mean_size": 16.9}, "r²SCAN against HSE06": {"on_each_member's_sign": {"agree": 3, "disagree": 0}, "on_each_pair's_order": {"agree": 3, "disagree": 0}, "mean_difference": -0.0733, "mean_absolute_difference_as_percent_of_the_mean_size": 3.1, "mean_absolute_difference_in_changes_between_members_as_percent_of_their_mean_size": 6.5}, "r²SCAN+rVV10 against HSE06": {"on_each_member's_sign": {"agree": 3, "disagree": 0}, "on_each_pair's_order": {"agree": 3, "disagree": 0}, "mean_difference": -0.19, "mean_absolute_difference_as_percent_of_the_mean_size": 8.0, "mean_absolute_difference_in_changes_between_members_as_percent_of_their_mean_size": 7.8}, "RPBE against HSE06": {"on_each_member's_sign": {"agree": 3, "disagree": 0}, "on_each_pair's_order": {"agree": 3, "disagree": 0}, "mean_difference": 0.313, "mean_absolute_difference_as_percent_of_the_mean_size": 13.2, "mean_absolute_difference_in_changes_between_members_as_percent_of_their_mean_size": 31.2}}}]}